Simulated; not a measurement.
{"formula": "La2YSbO7", "space_group": "Imma", "property": "Seebeck coefficient against doping and temperature", "of": {"carriers": "holes"}, "method": {"name": "Boltzmann equation at a constant relaxation time, on r²SCAN's bands with spin–orbit coupling", "program": "The DFT code and BoltzTraP2 26.3.1", "known_error": "In our only tests with gaps over 1 eV in r²SCAN, on three oxides and TiCoSb, whose gaps reach 2.2 eV, it fell short of all 14 measured coefficients, typically by a third."}, "notes": ["BoltzTraP2 interpolated the bands from 110 k-points that symmetry leaves distinct, and misses further points near the edges by about 2 meV.", "Each mass is that of one parabolic band with as many holes and the same conductivity or Seebeck coefficient.", "The values without an axis are for grains of all orientations side by side.", "While one sign of carrier conducts, the coefficient depends on how the relaxation time changes with energy, and not on its length. The second set of values has scattering in proportion to the density of states, which in doped crystals missed measurements by more, nearly always falling short, and sometimes had the wrong sign.", "The highest power factor is sought among the dopings of 10¹⁷ to 10²¹ per cm³ that give the coefficient the carriers' own sign, and leave the Fermi level within 0.5 eV of the gap.", "Doping only moves the Fermi level in the static crystal's bands, which is crude at 10²¹ per cm³. Phonon drag and polarons are left out, and whether the crystal can be so doped or so heated isn't calculated.", "The remaining notes are on the crystal's structure and ground state.", "The gap in r²SCAN is typically 20 to 30% too narrow, by our tests."], "values": {"net_doping_per_cm3": [1e+18, 1e+19, 1e+20, 1e+21], "seebeck_coefficient_microvolt_per_K": {"300 K": [561, 364, 180, 54], "600 K": [655, 457, 263, 91], "900 K": [708, 510, 313, 128]}, "seebeck_coefficient_with_scattering_by_density_of_states_microvolt_per_K": {"300 K": [498, 302, 124, 6], "600 K": [590, 392, 199, 36], "900 K": [647, 449, 252, 70]}, "seebeck_coefficient_by_axis_microvolt_per_K": {"a": {"300 K": [567, 370, 186, 64], "600 K": [665, 467, 273, 97], "900 K": [712, 513, 316, 126]}, "b": {"300 K": [547, 350, 164, 15], "600 K": [629, 430, 236, 63], "900 K": [691, 493, 297, 126]}, "c": {"300 K": [555, 358, 172, 24], "600 K": [641, 443, 248, 83], "900 K": [710, 512, 316, 150]}}, "conductivity_over_relaxation_time_1e18_per_ohm_m_s": {"300 K": [0.019, 0.19, 1.9, 14], "600 K": [0.016, 0.15, 1.5, 11], "900 K": [0.011, 0.11, 1.1, 8.2]}, "conductivity_over_relaxation_time_by_axis_1e18_per_ohm_m_s": {"a": {"300 K": [0.038, 0.38, 3.7, 31], "600 K": [0.033, 0.33, 3.2, 25], "900 K": [0.024, 0.24, 2.4, 18]}, "b": {"300 K": [0.013, 0.12, 1.1, 5.7], "600 K": [0.0084, 0.084, 0.79, 4.4], "900 K": [0.0054, 0.054, 0.51, 3.4]}, "c": {"300 K": [0.0074, 0.073, 0.7, 4.0], "600 K": [0.0054, 0.053, 0.51, 3.2], "900 K": [0.0037, 0.037, 0.36, 2.6]}}, "fermi_level_below_the_valence_band_top_eV": {"300 K": [-0.1, -0.04, 0.03, 0.17], "600 K": [-0.27, -0.15, -0.03, 0.14], "900 K": [-0.47, -0.29, -0.11, 0.1]}, "conductivity_mass_in_electron_masses": {"300 K": [1.5, 1.5, 1.5, 2.1], "600 K": [1.8, 1.8, 1.9, 2.6], "900 K": [2.5, 2.5, 2.6, 3.4]}, "seebeck_mass_in_electron_masses": {"300 K": [1.7, 1.7, 1.7, 1.8], "600 K": [1.8, 1.8, 1.8, 1.6], "900 K": [1.8, 1.8, 1.8, 1.6]}, "highest_power_factor_over_relaxation_time_1e10_W_per_m_K2_s": {"300 K": 6.4, "600 K": 13, "900 K": 16}, "doping_at_that_power_factor_per_cm3": {"300 K": 2e+20, "600 K": 3e+20, "900 K": 5e+20}, "seebeck_coefficient_at_that_power_factor_microvolt_per_K": {"300 K": 136, "600 K": 170, "900 K": 184}, "gap_of_these_bands_eV": 3.55}, "structure": {"cell": {"a": 7.644, "b": 7.741, "c": 10.881}, "sites": [["La", "4a", 0, 0, 0], ["La", "4c", 0.25, 0.25, 0.25], ["Y", "4d", 0.25, 0.25, 0.75], ["Sb", "4b", 0, 0, 0.5], ["O", "4e", 0, 0.25, 0.1296], ["O", "4e", 0, 0.25, 0.4436], ["O", "4e", 0, 0.25, 0.857], ["O", "16j", 0.1899, 0.0252, 0.6231]], "relaxed_in": "r²SCAN", "starting_structure": "a guess, made by putting other elements into another crystal's structure, and relaxing or resizing it with learned potentials"}, "ground_state": {"method": "r²SCAN", "program": "dft", "energy_above_hull_meV_per_atom": 0, "magnetic_order": "none"}, "notes_on_the_results": {"notes": ["The bands have a gap of 3.55 eV, against a gap of 3.54 eV without spin–orbit coupling. r²SCAN puts empty f bands too low and filled ones too high, so these results would be unreliable if the narrow f bands of La lay near a band edge, which this calculation doesn't tell.", "Within 0.3 eV of their top, the valence bands have maxima at the zone-boundary point k = (0, 0, 1) (one valley) and at the zone-boundary point k = (0, 0, 1) (one valley, 0.29 eV lower). Here k is in the reciprocal axes of the conventional cell. Valleys with a barrier of under 15 meV between them count as one."]}, "run_times": {"this_property": ["r²SCAN+SOC single point with band energies, 3 runs (22 atoms, 3×3×3 k-mesh): from 26 s (bands at 27 k-points) to 73 s (bands at 92 k-points) on 16 vCPUs (AMD EPYC), summing to 2.1 min.", "BoltzTraP2, band interpolation and Boltzmann transport (22 atoms, 18 bands, 110 irreducible k-points): 7 s on 4 vCPUs (AMD EPYC).", "BoltzTraP2, band interpolation and search for valleys (22 atoms, 18 bands, 110 irreducible k-points): 3 s on 4 vCPUs (AMD EPYC).", "Together these used 34 vCPU-minutes."]}}